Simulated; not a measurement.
{"formula": "ScMg2Zr", "space_group": "P4mm", "property": "Bader charges", "method": {"name": "r²SCAN, with Bader's analysis of the density", "program": "our DFT code", "known_error": "In our tests on over 100 crystals, our DFT code's and VASP's mean charges of an element differed by 0.01 e in the median, and by about 0.3 e at most, in perchlorates, where our DFT code's match a calculation with all the electrons."}, "notes": ["Sites are numbered by element in the order of the structure's list, and are given only where an element's atoms differ by 0.05 e or more.", "A Bader charge is not an oxidation state: in a salt it's usually smaller, and in an alloy it also counts how the atoms share the space.", "Our own script averages the atoms' charges, and gives any maximum of the density on a bond between two like atoms of a non-metal or metalloid to those atoms.", "Electrons between the atoms, as in an electride, count as an atom's unless the density has a maximum there."], "structure": {"cell": {"a": 3.242, "c": 8.81}, "sites": [["Sc", "1a", 0, 0, 0], ["Mg", "1a", 0, 0, 0.4974], ["Mg", "1b", 0.5, 0.5, 0.7377], ["Zr", "1b", 0.5, 0.5, 0.2418]], "relaxed_in": "r²SCAN", "starting_structure": "a calculated one from the Alexandria database"}, "values": {"mean_charges_e": {"Sc": 1.04, "Mg": 0.04, "Zr": -1.12}, "charges_of_unlike_sites_e": {"Mg1": 0.5, "Mg2": -0.41}, "mean_basin_volumes_Å3": {"Sc": 15.7, "Mg": 21.3, "Zr": 34.4}}, "ground_state": {"method": "r²SCAN", "program": "our DFT code", "energy_above_hull_meV_per_atom": 0, "magnetic_order": "none"}, "run_times": {"this_property": ["Our DFT code, r²SCAN single point with Bader charges (4 atoms, 2,250 k-points): 33 s on 4 vCPUs (AMD EPYC)."]}}